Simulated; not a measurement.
{"formula": "Co2ZnSi", "space_group": "Fm-3m", "property": "relaxed structure and formation energy", "method": {"name": "r²SCAN", "program": "dft", "known_error": "On magnetic metals in our tests, it missed measured formation enthalpies by 0.08 eV per atom and volumes by 2% on average. Its competing phases and elements may have used any of our builds. Put on one zero, their energies agreed within 0.13 meV per atom in nine of ten, but about one magnetic run in fifty ended in another state."}, "notes": ["A learned potential took the relaxation's first steps, and DFT finished it. No distortion of lower symmetry was looked for, except any that an order of spins or orbitals brings, so the crystal may be unstable against one.", "The hull is built from a list of measured and predicted phases of these elements, in the same method. Most of those were relaxed by a learned potential and then loosely by DFT, which in a few left the potential's cell as it was.", "In our tests the cohesive energies of 22 transition metals missed by 0.4 eV per atom on average, and a compound carries its elements' errors in proportion.", "The states at the Fermi level are averaged over about 0.1 eV.", "The formation energy is relative to ferromagnetic fcc Co (lower in r²SCAN than its usual form), hcp Zn and diamond Si.", "r²SCAN puts the magnetic metals Cr, Fe and Co too low in energy beside many of their compounds, so one that has been made can seem unstable, most of all where that element is among its competing phases. In our tests, the formation energies of CoSb, Co₂P, Zr₂Co, HfCo₂, FeGe, FeSi and Cr₃Si lay about 0.1 to 0.2 eV per atom above measured ones, but those of Pt's alloys with Cr or Fe (CrPt₃, FePt, FePt₃ and Fe₃Pt) lay about as far below.", "r²SCAN can give a metal moments that are too large, or that the real one lacks, and can choose the wrong order."], "caution": "Some of these results are doubtful; see the notes after them.", "values": {"formation_energy_eV_per_atom": -0.241, "energy_above_hull_meV_per_atom": 31, "cohesive_energy_eV_per_atom": 4.14, "band_gap_eV": 0.0, "states_at_fermi_level_per_eV_per_atom": 0.3, "unenhanced_sommerfeld_coefficient_mJ_per_K2_per_mol_of_atoms": 0.71, "density_g_per_cm3": 8.11, "volume_Å3_per_atom": 10.82, "magnetic_order": "antiferromagnetic", "kind_of_order_is_decided_in_this_method": true, "net_moment_μB_per_formula_unit": 0.0, "dimensions_of_bonding": 3, "is_polar": false, "nearest_neighbours_Å": {"Co–Si": 2.41, "Co–Zn": 2.41}, "neighbours": {"Co": "4 Zn at 2.41 Å, 4 Si at 2.41 Å and 6 Co at 2.79 Å", "Zn": "8 Co at 2.41 Å and 6 Si at 2.79 Å", "Si": "8 Co at 2.41 Å and 6 Zn at 2.79 Å"}, "shortest_distances_of_other_pairs_Å": {"Zn–Zn": 3.94, "Si–Si": 3.94}, "lowest_mixture_of_other_formulas": [{"formula": "CoSi", "space_group": "P2_13", "share_of_atoms": 0.417, "formation_energy_eV_per_atom": -0.479, "structure_is_from": "the Materials Project"}, {"formula": "Co2Zn3", "space_group": "P4_132", "share_of_atoms": 0.417, "formation_energy_eV_per_atom": -0.069, "structure_is_from": "our own calculations"}, {"formula": "Co3Si", "space_group": "Fm-3m", "share_of_atoms": 0.167, "formation_energy_eV_per_atom": -0.24, "structure_is_by_analogy": true}], "energy_above_that_mixture_meV_per_atom": 27}, "structure": {"cell": {"a": 5.573}, "sites": [["Co", "8c", 0.25, 0.25, 0.25], ["Zn", "4a", 0, 0, 0], ["Si", "4b", 0.5, 0.5, 0.5]], "relaxed_in": "r²SCAN", "before_relaxation": {"source": "a calculated one from the Alexandria database", "space_group": "Fm-3m", "cell": {"a": 5.625}, "sites": [["Co", "8c", 0.25, 0.25, 0.25], ["Zn", "4a", 0, 0, 0], ["Si", "4b", 0.5, 0.5, 0.5]]}}, "notes_on_the_results": {"notes": ["The crystal lies 31 meV per atom above another structure of this formula, one from Alexandria in space group P4/mmm. That structure has a formation energy of −0.272 eV per atom and 10.9 Å³ per atom, and is listed with 4 atoms in its primitive cell. On its own mesh of k-points, that structure's gap is zero in r²SCAN.", "The relaxed crystal is itself among the listed phases, one built by analogy.", "In its magnetic order, a distortion strains the crystal by up to 1.6%, which is averaged out in the structure that is given.", "Its electrons could fill whole bands, but these overlap the next by at least 1.38 eV."]}, "run_times": {"relaxation_and_ground_state": ["The learned potential PET-OMat, first guess at the structure, which DFT may not use (4 atoms): 8 s on 4 vCPUs (AMD EPYC).", "r²SCAN single point, 10 runs: from 5 s (4 atoms, 1,024 k-points, light settings) to 24 s (8 atoms, 512 k-points, spin-polarised, light settings) on 4 vCPUs, summing to 2.1 min.", "r²SCAN relaxation (4 atoms, 1,024 k-points, spin-polarised, 4 steps): 9 s on 4 vCPUs (Intel Xeon).", "r²SCAN relaxation, 3 runs (spin-polarised): from 6 s (4 atoms, 17×17×17 k-mesh, 4 steps) to 10 s (8 atoms, 490 k-points, 6 steps) on 16 vCPUs (AMD EPYC), summing to 23 s.", "r²SCAN single point (4 atoms, 1,024 k-points, spin-polarised, light settings): 23 s on 4 vCPUs (Intel Xeon).", "r²SCAN single point with band energies (8 atoms, 972 k-points, bands at 224 k-points, spin-polarised): 11 s on 16 vCPUs (AMD EPYC).", "Together these used 20 vCPU-minutes."]}}